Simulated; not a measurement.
{"film": "amorphous Ga–Zn oxide (Ga:Zn = 2:1)", "defect": "two H in an oxygen vacancy", "method": "Plane-wave PAW DFT in VASP 6.6.1, with the potentials In_d, Ga_d_GW, Zn, O and H, at 450 eV, in a periodic amorphous cell of about 72 metal atoms, made self-consistent at the one k-point (¼, ¼, ¼). Each run begins with a rough one in PBEsol, which in a charged cell gives a BRMIX warning, as it starts from neutral atoms. Every run is a single point at a structure that r²SCAN relaxed in our DFT code, in a cell that a learned potential had quenched. A defect's structure is a minimum from a search about one site. It needn't be the lowest there, nor its charge the stable one. The cell has one defect for about 100 O, and a uniform background cancels any charge. Its O are matched to the perfect film's by the least movement, which also names any vacant site, and a distance from the defect is from the nearest of that site and its H. r²SCAN and LAK are meta-GGAs, and HSE06 is a screened hybrid. A shift is a core electron's binding energy, as XPS sees it, less its element's mean in the perfect cell. An initial-state shift has no hole, and is that of the depth of r²SCAN's 1s level, for the metals too. A shift with the hole comes from the cost in total energy of taking an electron from one atom's O 1s, In 3d, Ga 2p or Zn 2p shell and out of the cell, while the valence electrons relax, without spin, and the atoms and the other core electrons are held. That cost less the 1s level's depth is set against its mean over eight O, or two atoms of that metal, drawn at random from the perfect cell, and the difference is added to the initial-state shift. A defect's cell is aligned with the perfect one on the levels of the half of the atoms that lie furthest from the defect. The atoms described are any hydroxyl's O, the nearest metal to any H on metal and, where electrons are trapped, the nearby metal or pair of metals whose spheres gain most s electrons in r²SCAN. Beside an H, those must also match the metals that hold the electrons in our DFT code. If that leaves no O or no metal, the most changed one is added, which is that within 4 Å whose 1s level the defect moves most, up or down. In, Ga and Zn count as bonded to O within 2.65, 2.35 and 2.5 Å, and to H within 2.45, 2.2 and 2.25, and H to O within 1.3.", "film's_making": "The film is modelled by 8 cubic, periodic and stoichiometric cells of 168 atoms, with no surface and no hydrogen of their own. A learned potential cooled each from a melt, at 10 K/ps from 1,900 to 700 K, at no pressure. r²SCAN relaxed the cells to zero pressure, though a cube keeps a shear stress of about 1 GPa, and aged them: it put a vacancy (neutral, and +2) or a proton at each O, or a hydride beside each metal atom, relaxed, undid that and relaxed again, and kept any form that was over 0.04 eV lower with no O–O or metal–metal bond. A wider search can still find lower ones. A sputtered or ALD film isn't made so, and its structure may differ.", "known_errors": "An initial-state shift can have the wrong sign beside a defect: in our first 450 or so defects, r²SCAN's hole added 0.4 to 1.0 eV at a hydroxyl, and took 0.3 to 1.0 eV from a metal with trapped electrons, 0.2 ± 0.1 from a hydride's metal and 0.1 ± 0.2 from an O beside a vacancy. Beside a charged defect that was alone, with no free carriers, the shifts would be roughly 0.2 eV higher for each positive charge and lower for each negative one, which can be 100% of them, and that isn't added. The few drawn atoms leave the zero of the shifts with a hole unsure by about 0.04 eV, or 8% of a shift of 0.5 eV. In five defects' cells, a cutoff of 600 eV or four k-points moved r²SCAN's shifts by at most 0.01 eV, or 2% of their mean size. Between gases, such shifts were within about 5% of those of PySCF with all electrons, though each metal had only two or three gases. No larger cell was tried, and no second code has repeated a film.", "lab_check": "Against hydroxyls' measured O 1s shifts in eight crystalline hydroxides and oxyhydroxides, r²SCAN's were 14% (0.16 eV) off on average, mostly too small, which passes our bar of 25%. LAK's and HSE06's were 12% off. In amorphous InGaZnO₄, ZnGa₂O₄ and ZnAl₂O₄, seven separations of O 1s from a metal's line, less the same in that metal's own oxide, were 92% (0.23 eV) off in r²SCAN, which misses that bar, though the sources themselves scatter by 0.1 to 0.3 eV. The shifts of metal–metal bonds in GaSe and InSe had the right sign and were 33% too small, but are too few for a test. No shift at a vacancy or a hydride was checked.", "series": "XPS shifts: pairs of H in oxygen vacancies in amorphous Ga–Zn oxide (Ga:Zn = 2:1)", "cell": {"name": "cell 8, site 138", "atoms_with_no_defect": "Ga48 Zn24 O96", "side_Å": 12.94, "film's_density_g/cm³": 5.08}, "charge": "+2", "hydrogen_is": "one H on metal and a hydroxyl", "metals_about_the_vacant_site_in_the_perfect_film": "Ga2Zn2", "atoms_within_4_Å_of_the_defect_or_described_below,_by_their_numbers_in_this_cell,_xyz_in_Å": "the vacant site: -0.18 -0.43 0.35; H 167: 0.00 0.00 0.00; H 168: -1.03 1.88 -1.43; O 73: -0.84 2.86 -1.35; Zn 68: 1.25 0.78 0.70; Ga 2: -0.23 -0.94 -1.48; O 148: -1.71 0.24 -1.55; O 113: -1.92 -0.70 1.85; Ga 10: -1.82 3.68 -2.75; Ga 13: -0.56 -2.00 2.14; O 103: 1.01 -2.24 -0.75; Zn 48: -2.54 0.44 0.21; Ga 39: 0.93 3.44 -1.09; O 128: -3.30 2.60 -2.58; Zn 56: -2.95 0.75 -2.93; O 105: 2.76 -0.26 0.06; O 117: 0.40 1.30 2.54; O 85: 1.04 -0.27 -2.74; O 162: 1.03 -1.40 2.87; O 157: -0.76 -3.40 1.00; O 76: -0.92 3.25 -4.24; O 122: -2.89 2.11 1.08; O 143: 1.36 2.80 0.56; O 160: -1.09 -2.60 -1.92; Zn 63: -1.38 0.77 3.16; O 110: 1.95 2.76 -2.51; Ga 9: -2.89 3.82 0.48; Ga 17: 2.73 -1.76 -1.02; Ga 12: -0.08 -3.77 -0.69; O 83: -1.46 4.99 0.47; O 84: 0.84 5.24 -1.31; Zn 64: 1.87 0.42 3.49; Ga 30: 2.42 1.03 -3.04; Ga 47: 0.78 3.10 2.30; O 154: -2.69 0.82 -4.89", "atoms": [{"line": "O 1s of atom 73", "is": "a hydroxyl's O", "neighbours_(and_how_many_O_each_metal_has)": "Ga at 1.88 Å (4 O), Ga at 1.89 Å (4 O); H at 0.998 Å", "from_the_defect_Å": 1.0, "in_the_perfect_film": "Ga at 1.84 Å (4 O), Ga at 1.86 Å (4 O), Ga at 1.91 Å (4 O)", "moved_from_there_Å": 0.32, "initial-state_shift_in_r²SCAN_eV": 1.26, "of_which_the_change_from_the_perfect_film_eV": 0.76, "shift_with_the_hole_eV": {"r²SCAN": 1.79, "LAK": 1.91, "HSE06": 1.84}}, {"line": "Zn 2p of atom 68", "is": "the nearest metal to an H on metal", "neighbours": "O at 1.94, 2.02 and 2.10 Å; H at 1.63 Å; nearest metal Ga at 2.86 Å", "from_the_defect_Å": 1.63, "in_the_perfect_film": "O at 1.93, 1.97, 1.98, 2.27 and 2.37 Å; nearest metal Zn at 2.83 Å", "moved_from_there_Å": 0.1, "initial-state_shift_in_r²SCAN_eV": 0.87, "of_which_the_change_from_the_perfect_film_eV": 0.51, "shift_with_the_hole_eV": {"r²SCAN": 0.53, "LAK": 0.57, "HSE06": 0.53}}], "other_atoms_within_4_Å": {"columns": "the atom (and its neighbours), its distance from the defect in Å, its initial-state shift in r²SCAN, and the change in that from the perfect film, in eV", "rows": ["Ga 2 (4 O and 1 H, was 5 O) 1.76 0.29 0.52", "O 148 (GaZn2) 1.79 0.14 0.73", "O 113 (GaZn3, was Ga2Zn3) 2.32 0.49 0.33", "Ga 10 (4 O) 2.37 0.12 0.12", "Ga 13 (4 O) 2.42 0.49 0.36", "O 103 (Ga3) 2.43 -0.34 0.35", "Zn 48 (4 O) 2.51 0.39 0.12", "Ga 39 (4 O) 2.53 0.48 0.17", "O 128 (Ga2Zn) 2.65 -0.27 -0.03", "Zn 56 (4 O) 2.69 -0.16 0.18", "O 105 (Ga2Zn) 2.77 -0.05 -0.04", "O 117 (GaZn3) 2.85 0.31 0.33", "O 85 (Ga3) 2.94 0.54 0.07", "O 162 (Ga2Zn) 2.96 0.46 0.19", "O 157 (Ga2Zn) 3.10 -0.22 0.22", "O 76 (Ga2Zn) 3.13 -0.42 -0.30", "O 122 (Ga2Zn) 3.13 -0.26 -0.56", "O 143 (Ga2Zn) 3.16 0.51 0.02", "O 160 (Ga3) 3.27 0.08 0.31", "Zn 63 (4 O) 3.28 0.05 0.02", "O 110 (Ga3) 3.29 0.80 -0.05", "Ga 9 (4 O) 3.29 0.04 -0.19", "Ga 17 (4 O) 3.41 -0.12 0.11", "Ga 12 (5 O) 3.51 -0.12 0.22", "O 83 (Ga3) 3.66 -0.05 0.12", "O 84 (Ga2Zn) 3.84 0.16 0.31", "Zn 64 (4 O) 3.85 0.47 0.08", "Ga 30 (4 O) 3.90 0.77 0.00", "Ga 47 (4 O) 3.93 0.44 0.16", "O 154 (GaZn2) 3.98 -0.05 0.06"]}, "initial-state_shifts_in_r²SCAN_of_the_cell's_94_O_other_than_a_hydroxyl's": {"mean_change_from_the_perfect_film_of_the_17_within_4_Å_eV": 0.12, "greatest_eV": {"here": 0.8, "at_the_same_sites_in_the_perfect_film": 0.85}, "number_over_+0.8_eV": {"here": 1, "at_the_same_sites_in_the_perfect_film": 1}}, "rough_addition_to_the_shifts_beside_the_defect_if_it_were_alone,_with_no_background_or_free_carriers,_as_a_point_charge_in_the_film's_calculated_static_permittivity_eV": 0.5, "mean_seconds_for_one_hole_on_16_vCPUs,_with_the_last_two_starting_from_r²SCAN's_orbitals": {"the start in PBEsol": 220, "r²SCAN": 343, "LAK": 353, "HSE06": 2774}, "run_times": ["r²SCAN ground state, with core levels and field gradients, in VASP, 2 runs (168 to 169 atoms): 515 to 736 s each on 16 vCPUs (AMD EPYC, Intel Xeon).", "single points with a core hole in r²SCAN, then LAK, then HSE06, in VASP, 2 runs (169 atoms): 2,326 to 5,057 s each on 16 vCPUs (AMD EPYC, Intel Xeon).", "LAK ground state, with core levels and field gradients, in VASP (169 atoms): 664 s on 16 vCPUs (AMD EPYC).", "HSE06 ground state, with core levels and field gradients, in VASP (169 atoms): 3,571 s on 16 vCPUs (AMD EPYC)."]}